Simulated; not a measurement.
{"step": "RhCl* → Rh* + Cl*", "face": "Rh(211)", "about": "Part of a network of reactions for the thermal atomic layer deposition of Rh on itself. The slab was cut from the crystal at rev-vdW-DF2's lattice (a = 3.811 Å), and is 8.4 Å thick, with its lowest 50% of atoms held. It has (111) terraces three atoms wide, between (100) steps. In rev-vdW-DF2's tests of this slab with Cl, CO and an adatom, a finer k-mesh than the energies' moved an energy of adsorption by up to 0.02 eV (1.3%), a wider cell (where the site was the same) by 0.006 eV (0.4%), and more held layers by 0.03 eV (1.7%), where the percentages are of those energies' mean size. The clean slab has no moment in rev-vdW-DF2, but r²SCAN+rVV10 has a magnetic state that is 2 meV an atom lower, which isn't used.", "method": "Plane-wave PAW DFT in our DFT code. rev-vdW-DF2 made the structures and vibrations, from starts that learned potentials proposed, and r²SCAN+rVV10, optB88-vdW and RPBE are single points on those structures. optB88-vdW is close kin to rev-vdW-DF2, so their agreement shows little, and RPBE has no dispersion, so it binds large fragments too weakly. A star marks what is adsorbed. Each fragment is alone in its cell on a clean face, where a film that grows is crowded and rough. Energies are electronic, with no zero-point energy unless they say so. The slab is Rh72, with its lowest 36 atoms held, in a cell of 1.07 nm² by 25 Å, with a dipole correction. Its k-mesh is 2×2 shifted for structures and 3×3 for energies, which are extrapolated from a Gaussian smearing of 0.2 eV. Each energy had a search for lower electronic states. rev-vdW-DF2's also tested for a magnet, and the other methods have spin only where it found one. Wavenumbers are with the slab held still, so by the reduced mass the stretch of a bond to one of its atoms is too low, by up to about half where that atom is much the lighter. Reactants and products are each at their lowest found, and apart, from runs that aren't among those timed here. Atoms count as bonded within 1.22 times the sum of their covalent radii plus 0.1 Å, and hollows of different stacking aren't told apart.", "search": "The learned potential PET-MAD began 18 scans and 40 guesses with the bonds half made, and refined the lowest, which it also tried at 24 other places. Another learned potential climbed from 32 copies of the lowest tops. DFT tried 3 of the lowest paths, and a lower one may exist. Moves between sites and conformers are taken to be faster than the step. One calculator jumped between all these structures, which is the likely cause of any warning on its trajectory's energy.", "known_errors": ["Against 15 barriers of small molecules on Ru, Rh, Ir and NiAl, derived from measurements (three are those of functionals that match molecular beams, one of them RPBE), the mean absolute error was 0.41 eV (46% of the mean size) in rev-vdW-DF2, 0.50 (55%) in r²SCAN+rVV10, 0.35 (39%) in optB88-vdW and 0.16 (18%) in RPBE. On average rev-vdW-DF2 put the 7 from the gas 0.56 eV (77%) too low, the 5 splittings on the surface 0.29 eV (31%) too low and the 3 recombinations 0.28 eV (22%) too high. In rev-vdW-DF2, 29 differences between them of over 0.2 eV (0.87 on average) were 58% off, and 86% had the right sign. So rev-vdW-DF2 missed our pass mark (0.2 eV and 25%, with differences under 50% off and 85% right in sign). RPBE met it. Trends between faces are barely tested. No measured case had a halogen, a precursor or a large ligand, or was on Mo or a silicide.", "In all 26 whole reactions that were checked against tabulated enthalpies (of metal halides, carbonyls and RuO₄), all four methods put the way from the gaseous precursor to the film too far uphill, by a mean 1.6 to 1.9 eV a molecule (47% to 57% of the mean size). Their spread doesn't show this error, and how it's shared among the steps is unknown.", "A random 162 steps were searched again on PET-MAD alone, about three times as hard and from another seed. In rev-vdW-DF2 its top was over 0.1 eV lower (about 14% of a typical barrier) in 24, and that much higher in 11. Only 10 of the lower ones were converged saddles that lead to the products, and those were at most 0.5 eV lower.", "As a test of the program alone, VASP made r²SCAN+rVV10 single points on the same structures for 1099 steps of smaller fragments without spin. Its barriers differed from our DFT code's by a mean 0.004 eV (0.6% of their mean size), and by at most 0.03."], "outcome": "The top is a saddle that was converged on DFT's forces, with a negative curvature along its mode. DFT relaxations from its two sides gave the structures before and after it. Those could stop at 0.05 eV/Å, so either may be a shelf and no true minimum.", "top_above_the_reactants_eV": {"rev-vdW-DF2": 0.23, "r²SCAN+rVV10": 0.24, "optB88-vdW": 0.19, "RPBE": 0.2, "range": "0.05 eV, 23% of their mean size (0.05 eV without RPBE)"}, "reaction_energy_eV": {"rev-vdW-DF2": -0.03, "r²SCAN+rVV10": 0.0, "optB88-vdW": -0.06, "RPBE": -0.1, "range": "0.10 eV, of values near zero (0.06 eV without RPBE)", "signs": "too near zero to tell"}, "rates": {"about": "By transition-state theory, at kT/h over the highest in free energy of the top and the two sides, with no tunnelling, diffusion or count of equivalent paths. Where two fragments meet, a constant is per site, and is to be multiplied by both coverages. The adsorbate's atoms vibrate harmonically on a rigid slab, with imaginary modes and those under 50 cm⁻¹ raised to that, which understates the entropy of what is loosely bound.", "°C": [200, 300, 400], "forward": {"rev-vdW-DF2_zero_point_change_to_the_top_eV": -0.01, "rev-vdW-DF2_prefactor_over_the_top_at_300_°C_per_s": "5.5e+12", "log10_rate_constant_per_s": {"rev-vdW-DF2": [10.4, 10.8, 11.1], "r²SCAN+rVV10": [10.3, 10.7, 11.0], "optB88-vdW": [10.8, 11.1, 11.4], "RPBE": [10.7, 11.0, 11.3], "range": [0.5, 0.4, 0.4], "range_without_RPBE": [0.5, 0.4, 0.4]}}, "backward": {"rev-vdW-DF2_zero_point_change_to_the_top_eV": -0.01, "rev-vdW-DF2_prefactor_over_the_top_at_300_°C_per_s": "3.5e+12", "log10_rate_constant_per_s": {"rev-vdW-DF2": [9.9, 10.4, 10.7], "r²SCAN+rVV10": [10.0, 10.5, 10.8], "optB88-vdW": [9.9, 10.4, 10.7], "RPBE": [9.4, 9.9, 10.3], "range": [0.6, 0.6, 0.5], "range_without_RPBE": [0.1, 0.1, 0.1]}}}, "in_rev-vdW-DF2": {"apart": {"RhCl*": "Rh to 5 Rh; Cl to 2 Rh", "Rh*": "Rh to 5 Rh", "Cl*": "Cl to 2 Rh"}, "along_the_path": {"before": {"eV_against_the_top_on_the_structures_mesh": -0.1, "parting_Rh1–Cl2_Å": 2.36, "bonded": "Rh to 5 Rh; Cl to 1 Rh"}, "top": {"eV_against_the_top_on_the_structures_mesh": 0.0, "parting_Rh1–Cl2_Å": 2.63, "bonded": "Rh to 5 Rh; Cl to 2 Rh"}, "after": {"eV_against_the_top_on_the_structures_mesh": -0.19, "parting_Rh1–Cl2_Å": 3.65, "bonded": "Rh to 5 Rh; Cl to 2 Rh"}}, "at_the_top": {"bonds_to_the_slab_Å": {"Rh1–Rh(s)": [2.52, 2.58, 2.6, 2.67, 2.69], "Cl2–Rh(s)": [2.34, 2.79]}, "own_bonds_Å": {"Rh1–Cl2": 2.63}, "bader_charge_e": -0.32, "bader_charges_e": {"Rh1": 0.1, "Cl2": -0.43}, "work_function_eV": {"clean": 5.15, "with_it": 5.25}, "d_band_centre_of_the_bonded_atoms_when_clean_eV": -1.73, "largest_move_of_a_slab_atom_Å": 0.07, "wavenumbers_cm-1": "82i 72 102 129 171 245", "structure_Å": "Rh1 0.00 0.00 0.75; Cl2 0.93 -2.18 1.90; Rh(s) -1.08 1.04 -1.35; Rh(s) 1.04 -0.69 -1.44; Rh(s) 1.35 1.85 -0.66; Rh(s) -0.44 -2.46 0.02; Rh(s) -2.48 -0.70 0.02; Rh(s) 1.71 -4.11 0.05"}}, "run_times": ["a search for a fragment's poses with the learned potential PET-MAD (74 atoms): 169 s on 16 vCPUs (AMD EPYC).", "a search for a step's saddles with the learned potential PET-MAD (74 atoms): 1,439 s on 16 vCPUs (Intel Xeon).", "rev-vdW-DF2 search for a saddle and its ends in our DFT code, with the learned potential PET-MAD choosing the steps (74 atoms): 758 s on 16 vCPUs (AMD EPYC).", "rev-vdW-DF2 relaxation of a slab in our DFT code (72 atoms): 34 s on 16 vCPUs (AMD EPYC).", "rev-vdW-DF2 single point on a slab in our DFT code, with a search for lower electronic states, 3 runs (72 to 74 atoms): 25 to 1,068 s each on 16 vCPUs (AMD EPYC, Intel Xeon).", "r²SCAN+rVV10 single point on a slab in our DFT code, with a search for lower electronic states, 2 runs (72 to 74 atoms): 122 to 146 s each on 16 vCPUs (AMD EPYC).", "optB88-vdW single point on a slab in our DFT code, with a search for lower electronic states, 2 runs (72 to 74 atoms): 38 to 41 s each on 16 vCPUs (AMD EPYC).", "RPBE single point on a slab in our DFT code, with a search for lower electronic states, 2 runs (72 to 74 atoms): 29 to 35 s each on 16 vCPUs (AMD EPYC).", "searches for saddles and their ends with a learned potential, and not DFT (74 atoms): 13 s on one shared H100.", "rev-vdW-DF2 force constants of an adsorbate by finite differences in our DFT code (74 atoms): 235 s on 16 vCPUs (AMD EPYC)."]}